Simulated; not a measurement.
{"formula": "Ca3Pd3In", "space_group": "Cmcm", "property": "orbital make-up of the electronic states", "method": {"name": "r²SCAN, with Löwdin's projections of the states", "program": "our DFT code", "known_error": "In our tests on 61 crystals, our DFT code and VASP agreed within 0.05 eV on a centre and 1 point on a share nine times in ten, but another choice of orbitals often changes a share by 10 to 60% of itself, and typically moves a centre by 0.1 eV, or by 0.3 for an early metal's d and 0.7 for a metal's p."}, "notes": ["Our DFT code projects the states on free atoms' orbitals, made orthogonal by Löwdin's method, and our own script averages over energy, so counts and shares are approximate.", "A shell's centre is the mean energy of the middle 80% of its filled states, over all its element's atoms, and its marks are the means around their 10% and 90% points. Its count includes its share of the bonds, so a formally empty shell has one too.", "Energies are from the Fermi level, and states are counted down to −12 eV, or −17 for In 5s and In 5p. A shell may have gaps between its marks, so its centre is a mean and needn't be a level. Weight in a distant band can pull a mark far out, and the centre too.", "Densities of states are of both spins, and are converged to about 5%, except beside narrow peaks and in dips. Those at the Fermi level are averaged over about 0.1 eV, so beside a steep edge they take in its tail.", "The rest of the states lies in shells that aren't named, such as most elements' outer s, or in no orbital, as between the atoms. Most metals' empty p shells aren't projected on, so their neighbours' counts and shares take in part of that weight.", "The empty d shell of Ca is projected on for the shares, and not for the counts.", "The d shell of Ca is wide enough to take in part of the neighbours' states, so its weight at the Fermi level can be too high.", "These states are calculated without spin–orbit coupling, which would split In 5p."], "structure": {"cell": {"a": 4.376, "b": 10.672, "c": 13.948}, "sites": [["Ca", "4c", 0, 0.0178, 0.25], ["Ca", "8f", 0, 0.296, 0.106], ["Pd", "4c", 0, 0.7301, 0.25], ["Pd", "8f", 0, 0.4145, 0.5921], ["In", "4a", 0, 0, 0]], "relaxed_in": "r²SCAN", "starting_structure": "a calculated one from the Alexandria database"}, "values": {"filled_shells": {"Pd 4d": {"electrons_per_atom": 9.6, "centre_eV": -3.04, "lower_mark_eV": -3.9, "upper_mark_eV": -2.0}, "In 5s": {"electrons_per_atom": 1.5, "centre_eV": -5.74, "lower_mark_eV": -7.1, "upper_mark_eV": -1.2}, "In 5p": {"electrons_per_atom": 2.6, "centre_eV": -2.46, "lower_mark_eV": -4.4, "upper_mark_eV": -0.4}}, "states_at_the_fermi_level_per_eV_per_atom": 0.44, "mean_states_per_eV_per_atom_in_ranges_from_the_fermi_level": {"−1.5 to 0 eV": 0.37, "−0.3 to 0 eV": 0.4, "0 to 0.3 eV": 0.54, "0 to 1.5 eV": 0.61}, "shares_at_the_fermi_level_percent": {"Ca 3d": 29, "In 5p": 24, "Pd 4d": 17, "In 5s": 2, "the rest": 28}, "states_at_the_fermi_level_per_eV_per_atom_of_its_element": {"Ca 3d": 0.3, "Pd 4d": 0.17, "In 5s": 0.067, "In 5p": 0.73}}, "ground_state": {"method": "r²SCAN", "program": "our DFT code", "energy_above_hull_meV_per_atom": 22, "magnetic_order": "none"}, "notes_on_the_results": {"notes": ["Within 1.5 eV of the Fermi level the density of states, per eV and atom and averaged over about 0.1 eV, is highest (0.79) at +1.40 eV. Within 1.5 eV of the Fermi level it is lowest (0.24) at −1.40 eV."]}, "run_times": {"this_property": ["Our DFT code, r²SCAN single point with density of states, 2 runs (14 atoms, 243 k-points, 1,280-point k-mesh for the density of states): 50 to 56 s each on 16 vCPUs (AMD EPYC).", "Of these, the runs added for the analysis of the shells (methods run: r²SCAN) used 15 vCPU-minutes.", "Of these, the runs added for the analysis of the Fermi level (methods run: r²SCAN) used 13 vCPU-minutes.", "A calculation may also rest on runs that weren't added for it."]}}